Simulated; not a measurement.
{"material": "ZrO2 with V on 12.5% of the cation sites and N on 6.25% of the anion sites, stress-free", "series": ["Fluorite oxides with 4 V on cation sites and 4 N on anion sites, in a cell of 32 formula units, stress-free: the host changes", "ZrO2 with 4 X on cation sites and 4 N on anion sites, in a cell of 32 formula units, stress-free: the element X changes", "ZrO2 with n V on cation sites and n N on anion sites, in a cell of 32 formula units, stress-free: the number n changes"], "method": "Plane-wave PAW DFT in our DFT code, with static nuclei, in a neutral periodic cell of 32 formula units, Zr28V4O60N4. Structures were searched with the learned potential PET-MAD, which also proposed the steps, and relaxed on r²SCAN+rVV10's forces at the k-point (¼, ¼, ¼). Values in r²SCAN, PBEsol and LDA are each relaxed again in that functional, on its own lattice, and HSE06's are single points on the r²SCAN+rVV10 structures. Energies, gaps and charges are taken on four k-points that include Γ, after a search for lower electronic states, which also tries spin in the main method, and in the others if the gap is narrow. A gap is between the last filled and the first empty level there, a defect's included. The smooth cutoff is centred at 570 eV, or 510 eV in HSE06. The cell's edges are free and its angles held. The polar phase's long axis is a, its polar and spacer layers alternate along b, and its polar axis is c. Space groups are those of the pure oxides. The starting state was tested for a plateau by relaxing its atoms further, towards 0.001 eV/Å, and then its cell if they moved, and any fall of over 0.5 meV per formula unit was kept. The reversed states and any minimum on a route weren't tested so. The cations are in one fixed quasi-random arrangement. Coordinations are Hoppe's effective ones, with their weighted bond lengths. The dopants' and vacancies' sites aren't searched again in the reversed state, so it can differ in energy. Uniform reversal is a climbing elastic band on which the rows of anions along c are held in step, as is the ions' net shift along a and b. The atoms are otherwise free. A barrier is its top over the starting state. That top wasn't tested for a second unstable direction, so a lower way may lie beside it. The polarisation is half the charge that a reversal moves along c, by Berry phases. Those phases, and the images' and the reversed state's energies, are at (¼, ¼, ¼). The steepest slope is the field along c at which the band's own path would run downhill throughout. Nothing is relaxed in a field, so it only estimates the intrinsic coercive field. Real films switch by nuclei and moving walls, at lower fields. The free path holds no atoms, and its barrier depends on the cell's size. It was searched with PET-MAD, on which its way between the saddles rests. The other methods have only the saddle that is highest in the main one.", "known_errors": ["The checks against measurements give mean differences, for r²SCAN+rVV10 unless another method is named. Our marks were set beforehand. A value's is in brackets, and changes between compositions or stresses have to be within 50% of their size, with 80% going the right way.", "The polarisation by the tetragonal route, against spontaneous ones inferred from Y-doped HfO2 films: 12% off on 3 values (mark 20%). This met our marks.", "That polarisation, against √3 times the remanent one of (111) HfO2 films with Ce, Y or Zr: 2.1 times as large on 5 values (mark 20%); the changes are 46% off; 2 of 2 go the right way. This missed our marks. A remanent value counts only the part of a film that is polar and switches.", "The steepest slope of a uniform reversal's energy against its polarisation, on the route where it's least, against the coercive fields along c of (111) HfO2 films with Ce, Y or Zr: 7.7 times as large on 5 values (mark 50%). This missed our marks. Films switch by nuclei and moving walls.", "Barriers have no measured values. Other dopants weren't checked, nor the effects of vacancies or strain.", "VASP's r²SCAN+rVV10 differs by 4% on 22 barriers (of 74 meV per formula unit on average).", "In undoped crystals, on 24 barriers (of 106 meV per formula unit on average), the differences from the RPA are 5% for r²SCAN+rVV10, 7% for r²SCAN, 5% for PBEsol, 9% for LDA and 12% for HSE06.", "The free path is searched twice, the second time harder, and the lower sound one is kept. ", "Our DFT code warns that the Berry phases' mesh is coarse, but 2×2×4 k-points changed 15 polarisations by 0.3% at most.", "Another quasi-random arrangement of the dopants changed 48 uniform barriers by 11% on average, and 37 meV per formula unit at most."], "doubts": ["Some of these results are doubtful; see the notes after them."], "starting_state": {"r²SCAN+rVV10": {"a_b_c_A": [5.316, 5.033, 5.073], "volume_per_cation_site_A3": 33.93, "by_element": {"V": {"coordination": 3.9, "bond_A": 1.804, "bader_charge_e": 2.2}, "Zr": {"coordination": 6.3, "bond_A": 2.131, "bader_charge_e": 2.68}, "O": {"coordination": 3.1, "bond_A": 2.101, "bader_charge_e": -1.32}, "N": {"coordination": 1.0, "bond_A": 1.658, "bader_charge_e": -1.23}}, "mean_anion_shifts_from_fluorite_A": {"tetragonal_along_a": 0.407, "polar_along_c": 0.174, "antipolar_along_c": 0.256}}, "gap_eV": {"r²SCAN+rVV10": 2.46, "HSE06": 3.7}}, "uniform_reversal": {"by the tetragonal structure": {"motion": "The threefold oxygens go back through their fluorite sites, and the same layers end polar.", "barrier_meV_per_formula_unit": {"r²SCAN+rVV10": 55.8, "r²SCAN": 56.2, "HSE06": 63.2}, "polarisation_uC_per_cm2": {"r²SCAN+rVV10": 37.3, "r²SCAN": 34.2, "PBEsol": 38.6, "LDA": 45.3}, "steepest_slope_as_a_field_there_and_back_MV_per_cm": {"r²SCAN+rVV10": [19.3, 12.6], "r²SCAN": [25.4, 14.7], "PBEsol": [19.4, 13.7], "LDA": [17.0, 9.7]}, "reversed_state's_energy_meV_per_formula_unit": {"r²SCAN+rVV10": 35.4, "r²SCAN": 35.1, "PBEsol": 32.7, "LDA": 29.7}, "r²SCAN+rVV10": {"tetragonal_minimum": "yes", "note": "A structure on the way lies below both polar states, so they're only metastable against it.", "anions'_mean_travel_against_the_cations_A": 0.403, "effective_charge_of_an_anion_over_that_travel_e": -1.96, "images": {"charge_switched_uC_per_cm2": [0.0, 4.9, 9.5, 15.1, 22.0, 29.1, 35.9, 40.4, 46.2, 53.2, 61.1, 69.5, 74.5], "energy_meV_per_formula_unit": [0.0, 2.7, 7.1, 9.1, 6.5, 0.6, -3.0, 8.7, 31.8, 50.7, 56.0, 47.1, 35.4], "largest_force_left_eV_per_A": 0.06}}, "top": {"r²SCAN+rVV10": {"a_b_c_A": [5.292, 5.051, 5.059], "volume_per_cation_site_A3": 33.81, "by_element": {"V": {"coordination": 3.7, "bond_A": 1.814, "bader_charge_e": 2.19}, "Zr": {"coordination": 6.1, "bond_A": 2.122, "bader_charge_e": 2.68}, "O": {"coordination": 3.0, "bond_A": 2.097, "bader_charge_e": -1.32}, "N": {"coordination": 1.1, "bond_A": 1.681, "bader_charge_e": -1.22}}, "mean_anion_shifts_from_fluorite_A": {"tetragonal_along_a": 0.38, "polar_along_c": -0.153, "antipolar_along_c": -0.148}}, "gap_eV": {"r²SCAN+rVV10": 2.25, "HSE06": 3.45}}}, "with the layers changing roles": {"motion": "The spacer layers turn polar as the polar ones turn into spacers. Halfway is the Pbcn structure, or the tetragonal one where the antipolar shift vanishes.", "barrier_meV_per_formula_unit": {"r²SCAN+rVV10": 18.9, "r²SCAN": 19.9, "PBEsol": 21.4, "LDA": 18.1, "HSE06": 23.8}, "polarisation_uC_per_cm2": {"r²SCAN+rVV10": 30.8, "r²SCAN": 29.0, "PBEsol": 34.3, "LDA": 37.0}, "steepest_slope_as_a_field_there_and_back_MV_per_cm": {"r²SCAN+rVV10": [6.7, 0.7], "r²SCAN": [7.5, 1.3], "PBEsol": [6.6, 2.2], "LDA": [6.2, 1.5]}, "reversed_state's_energy_meV_per_formula_unit": {"r²SCAN+rVV10": 19.0, "r²SCAN": 19.3, "PBEsol": 18.1, "LDA": 16.8}, "antipolar_shift_near_halfway_A": {"r²SCAN+rVV10": 0.11, "r²SCAN": 0.1, "PBEsol": 0.08, "LDA": 0.1}, "r²SCAN+rVV10": {"anions'_mean_travel_against_the_cations_A": 0.328, "effective_charge_of_an_anion_over_that_travel_e": -1.99, "images": {"charge_switched_uC_per_cm2": [0.0, 3.4, 6.4, 9.3, 13.0, 16.9, 21.5, 27.1, 27.1, 40.5, 46.7, 51.0, 55.0, 58.5, 61.7], "energy_meV_per_formula_unit": [0.0, 1.6, 5.0, 9.1, 13.0, 15.4, 16.4, 16.3, 16.3, 15.4, 16.9, 18.3, 19.0, 19.1, 19.0], "largest_force_left_eV_per_A": 0.07}}, "top": {"r²SCAN+rVV10": {"a_b_c_A": [5.299, 5.035, 5.078], "volume_per_cation_site_A3": 33.87, "by_element": {"V": {"coordination": 4.1, "bond_A": 1.814, "bader_charge_e": 2.21}, "Zr": {"coordination": 6.1, "bond_A": 2.124, "bader_charge_e": 2.68}, "O": {"coordination": 3.0, "bond_A": 2.091, "bader_charge_e": -1.32}, "N": {"coordination": 1.1, "bond_A": 1.673, "bader_charge_e": -1.25}}, "mean_anion_shifts_from_fluorite_A": {"tetragonal_along_a": 0.39, "polar_along_c": -0.136, "antipolar_along_c": 0.175}}, "gap_eV": {"r²SCAN+rVV10": 2.12, "HSE06": 3.33}}}, "across the cation planes": {"motion": "The threefold oxygens go on through a plane of cations, by the Pbcm structure. That moves charge the opposite way to the other two routes.", "no_band_to_a_reversed_state": "In r²SCAN+rVV10 the reversed state relaxed to a structure nearer to the tetragonal phase. It ended 0.32 Å rms from the pure tetragonal phase, with 1 atom over 0.7 Å from its sites, and 12% of the way to the monoclinic phase."}}, "easiest_uniform_route": {"r²SCAN+rVV10": "with the layers changing roles", "r²SCAN": "with the layers changing roles", "PBEsol": "with the layers changing roles", "LDA": "with the layers changing roles", "HSE06": "with the layers changing roles"}, "lowest_free_path_found": {"search": "PET-MAD relaxed 12 paths, towards 2 reversed states. The one that was kept, by its r²SCAN+rVV10 top, began as the route with the layers changing roles, taken as a moving front. It has 2 high summits in PET-MAD, of which r²SCAN+rVV10 refined 1.", "barrier_meV_per_formula_unit": {"r²SCAN+rVV10": 18.9, "r²SCAN": 19.2, "PBEsol": 18.7, "LDA": 16.8, "HSE06": 23.0}, "note": "Its rows of oxygen are in step at its top, as at a saddle of uniform reversal, though a single atom can lead the motion there.", "r²SCAN+rVV10": {"barrier_eV_per_cell": 0.6, "rows_of_oxygen_at_the_top": {"under a fifth of the way": 0, "on their way": 0, "over four fifths of the way": 16}}, "top": {"r²SCAN+rVV10": {"a_b_c_A": [5.305, 5.031, 5.081], "volume_per_cation_site_A3": 33.9, "by_element": {"V": {"coordination": 4.1, "bond_A": 1.815, "bader_charge_e": 2.21}, "Zr": {"coordination": 6.1, "bond_A": 2.125, "bader_charge_e": 2.68}, "O": {"coordination": 3.0, "bond_A": 2.093, "bader_charge_e": -1.32}, "N": {"coordination": 1.1, "bond_A": 1.673, "bader_charge_e": -1.25}}, "mean_anion_shifts_from_fluorite_A": {"tetragonal_along_a": 0.398, "polar_along_c": -0.154, "antipolar_along_c": 0.198}}, "gap_eV": {"r²SCAN+rVV10": 2.13, "HSE06": 3.34}}}, "changes": {"from": "ZrO2, stress-free", "the barrier to uniform reversal by the tetragonal structure, in meV per formula unit": {"r²SCAN+rVV10": 13.6, "r²SCAN": 15.4, "HSE06": 22.1, "methods_agree_on_the_sign": "yes"}, "the barrier to uniform reversal with the layers changing roles, in meV per formula unit": "Not compared, as the two cases' bands pass by different structures halfway.", "the barrier on the lowest free path found, in meV per formula unit": {"r²SCAN+rVV10": -23.3, "r²SCAN": -21.6, "PBEsol": -22.9, "LDA": -21.5, "HSE06": -17.9, "methods_agree_on_the_sign": "yes", "note": "The two paths lead to different reversed states, by different routes, which the methods can rank differently."}, "the polarisation that reverses by the tetragonal structure, in μC/cm²": {"r²SCAN+rVV10": -16.4, "r²SCAN": -17.5, "PBEsol": -15.9, "LDA": -11.1, "methods_agree_on_the_sign": "yes"}}, "r²SCAN+rVV10_structure_at_the_top_with_the_layers_changing_roles": {"cell_A": [[10.598, 0.0, 0.0], [0.0, 10.07, 0.0], [0.0, 0.0, 10.155]], "fractional_positions": {"V": "0.0167 0.9935 0.9958; 0.2192 0.5024 0.2714; 0.5281 0.5062 0.5201; 0.4666 0.7565 0.7790", "Zr": "0.0152 0.9953 0.5200; 0.9937 0.2314 0.2451; 0.9878 0.2584 0.7695; 0.0087 0.4953 0.0182; 0.0086 0.4944 0.5070; 0.9845 0.7632 0.2603; 0.9945 0.7621 0.7721; 0.2438 0.0083 0.2708; 0.2572 0.0050 0.7681; 0.2658 0.2725 0.0419; 0.2609 0.2563 0.5225; 0.2307 0.4912 0.7679; 0.2593 0.7571 0.0150; 0.2537 0.7468 0.5080; 0.5050 0.0095 0.0311; 0.5085 0.9778 0.5371; 0.5017 0.2598 0.2940; 0.4862 0.2657 0.7785; 0.5119 0.5054 0.0273; 0.4868 0.7433 0.2749; 0.7279 0.9840 0.2811; 0.7412 0.9969 0.7781; 0.7431 0.2484 0.0103; 0.7647 0.2392 0.5144; 0.7520 0.4877 0.2639; 0.7435 0.4977 0.7598; 0.7542 0.7554 0.0193; 0.7711 0.7514 0.5278", "O": "0.1608 0.1351 0.1385; 0.0922 0.1206 0.3788; 0.1708 0.1032 0.6205; 0.0798 0.0998 0.8657; 0.1051 0.3796 0.1512; 0.0970 0.3627 0.6373; 0.1398 0.3577 0.8977; 0.1642 0.6144 0.1079; 0.0768 0.6104 0.3509; 0.1732 0.5959 0.6038; 0.0777 0.6049 0.8600; 0.0871 0.8833 0.1250; 0.1434 0.8670 0.3788; 0.1075 0.8551 0.6312; 0.1552 0.8680 0.8831; 0.4148 0.1596 0.1365; 0.3426 0.1401 0.3811; 0.4163 0.1145 0.6509; 0.3347 0.1373 0.8968; 0.3491 0.4119 0.1751; 0.4305 0.3690 0.4463; 0.3344 0.3517 0.6780; 0.3906 0.3938 0.9131; 0.4213 0.6639 0.0993; 0.3159 0.6341 0.3394; 0.3250 0.6521 0.8423; 0.3408 0.9031 0.1314; 0.3923 0.8768 0.3946; 0.3538 0.8607 0.6437; 0.6658 0.1116 0.1320; 0.5854 0.1010 0.3852; 0.6674 0.0960 0.6191; 0.5880 0.1347 0.8890; 0.6003 0.3671 0.1444; 0.6685 0.3525 0.3840; 0.5957 0.3709 0.6466; 0.6414 0.3897 0.8965; 0.6647 0.6099 0.1203; 0.5725 0.5832 0.3589; 0.6785 0.5920 0.5939; 0.5707 0.6413 0.8607; 0.5857 0.8748 0.1630; 0.6393 0.8497 0.4112; 0.5971 0.8492 0.6729; 0.6628 0.9035 0.9293; 0.9240 0.1173 0.0859; 0.8406 0.1330 0.3549; 0.9217 0.1417 0.6113; 0.8239 0.1628 0.8480; 0.8547 0.3661 0.1324; 0.9148 0.3745 0.3776; 0.8509 0.3817 0.6331; 0.8925 0.4001 0.8813; 0.9107 0.6343 0.1144; 0.8331 0.6367 0.3689; 0.9252 0.6420 0.6170; 0.8223 0.6616 0.8527; 0.8326 0.8636 0.1660; 0.8942 0.8807 0.4038; 0.8584 0.8858 0.6562", "N": "0.1810 0.3955 0.3904; 0.4302 0.6113 0.5884; 0.4221 0.8759 0.8830; 0.9105 0.9013 0.9144"}}, "notes_on_the_results": {"doubts": ["The cell that is listed as the polar phase is strongly distorted, and lies 26% of the way to the tetragonal phase. The other energies count from it.", "Of two searches for the stress-free polar phase, before any neutral vacancy was added, the less distorted cell was kept, which lay 26% of the way to another phase or variant. The other, at 28%, was 5 meV per formula unit lower in r²SCAN+rVV10."]}, "run_times": ["tighter r²SCAN+rVV10 relaxations of the phases in our DFT code, 12 runs (96 atoms): 55 to 128 s each on 8 vCPUs (AMD EPYC 9755).", "one route's r²SCAN+rVV10 relaxations and elastic bands in our DFT code, with starts and steps from PET-MAD, 3 runs (96 atoms): 516 to 1,956 s each on 8 vCPUs (AMD EPYC 9755).", "a search for paths with PET-MAD, and its r²SCAN+rVV10 saddles in our DFT code, 2 runs (96 atoms): 622 to 1,308 s each on 16 vCPUs (AMD EPYC 9755, Intel Xeon 6975P-C).", "r²SCAN+rVV10 single points in our DFT code, with a search for lower electronic states and Bader charges (96 atoms): 4,243 s on 8 vCPUs (AMD EPYC 9755).", "the phases, bands and saddle relaxed again in r²SCAN, in our DFT code, with steps from PET-MAD (96 atoms): 1,539 s on 8 vCPUs (AMD EPYC 9755).", "tighter r²SCAN relaxations of the phases in our DFT code (96 atoms): 192 s on 8 vCPUs (AMD EPYC 9755).", "r²SCAN single points in our DFT code, with a search for lower electronic states (96 atoms): 883 s on 8 vCPUs (AMD EPYC 9755).", "the phases, bands and saddle relaxed again in PBEsol, in our DFT code, with steps from PET-MAD (96 atoms): 1,038 s on 8 vCPUs (AMD EPYC 9755).", "tighter PBEsol relaxations of the phases in our DFT code (96 atoms): 131 s on 8 vCPUs (AMD EPYC 9755).", "PBEsol single points in our DFT code, with a search for lower electronic states (96 atoms): 115 s on 8 vCPUs (AMD EPYC 9755).", "the phases, bands and saddle relaxed again in LDA, in our DFT code, with steps from PET-MAD (96 atoms): 1,484 s on 8 vCPUs (AMD EPYC 9755).", "tighter LDA relaxations of the phases in our DFT code (96 atoms): 175 s on 8 vCPUs (AMD EPYC 9755).", "LDA single points in our DFT code, with a search for lower electronic states (96 atoms): 126 s on 8 vCPUs (AMD EPYC 9755).", "HSE06 single points in our DFT code, with a search for lower electronic states (96 atoms): 51 s on one H100.", "r²SCAN+rVV10 single points in our DFT code, with a search for lower electronic states and Berry phases (96 atoms): 1,618 s on 8 vCPUs (AMD EPYC 9755).", "r²SCAN single points in our DFT code, with a search for lower electronic states and Berry phases (96 atoms): 2,221 s on 8 vCPUs (AMD EPYC 9755).", "PBEsol single points in our DFT code, with a search for lower electronic states and Berry phases (96 atoms): 365 s on 8 vCPUs (AMD EPYC 9755).", "LDA single points in our DFT code, with a search for lower electronic states and Berry phases (96 atoms): 390 s on 8 vCPUs (Intel Xeon 6975P-C).", "r²SCAN+rVV10 single points in our DFT code, with a search for lower electronic states, 2 runs (96 atoms): 265 to 280 s each on 8 vCPUs (AMD EPYC 9755)."]}